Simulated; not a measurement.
{"material": "amorphous SiO₂/largely crystalline HfO₂ with an oxide layer of 75% Al and 25% Y", "family": "dipole layers between amorphous silica and largely crystalline hafnia", "design": {"dopant": "Al", "codopant": "Y", "share": 25}, "added_cations_1e14_per_cm2": {"Al": 5.44, "Y": 1.81}, "method": "Learned potentials made this structure. NEP89 quenched the two films, and PET-MAD relaxed them, and then, with every mass set to 25 u, melted the middle of the stack at 5000 K, held it at 3200 K for 4.5 ps, cooled it to 1400 K in 9 ps and then to 100 K, and relaxed it. r²SCAN at 500 eV (PAW, Γ point, dipole correction) then relaxed it for up to 12 steps, towards 0.12 eV/Å. Atoms tagged 0 stayed where the potentials put them, and those tagged 2 moved as one body. The undoped stacks' and crystalline oxides' values were calculated beforehand in the DFT code, with the same PAW files. A threshold shift is the vacuum step of a blank, which is the same stack with a layer of HfO₂, less this stack's.", "check_against_measurements": "This method missed its check: for six elements, differences between mean shifts were 0.32 V off, where 0.25 was allowed and predicting no change gives 0.44. That supports a large change's direction, and not its size. The other quantities are unchecked. Measured with Al alone, in other stacks: +40 mV for each 10¹⁴/cm² (Suarez-Segovia et al., IEEE Electron Device Letters), and +0.12 V for 0.56 nm of its oxide (Zheng et al., IEEE Transactions on Electron Devices, 2022). Measured with Y alone, in other stacks: −0.14 V for 0.1 nm of its oxide, and −0.22 V for 0.7 nm (Zheng et al., IEEE Transactions on Electron Devices, 2022).", "limits": "There is no silicon channel, gate metal or fixed charge, and the layer was put at the interface by hand. The potentials have no explicit long-range electrostatics. PET-MAD's energies favour large dipoles more than r²SCAN's do, so it probably exaggerates differences between layers. The slab's free faces can set its gap. The melt's height is fixed by an assumed volume for each oxide, which the added thickness mostly repeats.", "note": "This is one small glass. Its step scatters from glass to glass by 0.6 to 1.2 V, depending on the layer, so only the mean of many is a prediction. A state's shares are as the DFT code divides it among the atoms, and another division would give other shares.", "zero_of_the_shifts": "The blank only adds HfO₂ to HfO₂, which should shift nothing, yet its vacuum step lies 0.26 ± 0.05 V from that of the stack with no layer, for an unknown cause. So the zero of these shifts is unsure by about that much, and those from the blank were mostly more negative than the measured ones. This layer's mean shift is negative from the blank and positive from the stack with no layer, so the calculation doesn't show which way it moves a threshold.", "threshold_shift_of_all_cells_V": {"mean": -0.074, "standard_error": 0.081, "cells": 128, "mean_from_the_stack_with_no_layer": 0.19}, "r2SCAN": {"vacuum_step_hafnia_less_silica_eV": -2.61, "slab_gap_eV": 3.404, "highest_filled_state_shares": {"Si": 0.02, "O": 0.94, "Hf": 0.01, "Al": 0.01, "Y": 0.02}, "lowest_empty_state_shares": {"Si": 0.0, "O": 0.4, "Hf": 0.6, "Al": 0.0, "Y": 0.0}, "threshold_shift_V": 1.343, "largest_force_left_eV_per_angstrom": 0.071, "dopants": {"Al": {"effective_coordination_number": 4.27, "oxygen_bond_angstrom": 1.808, "share_of_its_oxygens_on_Si": 0.33, "share_of_its_oxygens_on_Hf": 0.44}, "Y": {"effective_coordination_number": 4.5, "oxygen_bond_angstrom": 2.227, "share_of_its_oxygens_on_Si": 0.7, "share_of_its_oxygens_on_Hf": 0.2}}, "Si_O_Si_bridges": 44, "oxygens_on_one_Si": 9, "O_O_bonds": 0}, "structure_from_the_learned_potentials": {"cell_angstrom": [10.5, 10.5, 29.0], "elements": "Si O Si O O O O O O Si O O Si O O O Si O O O Si O O O Si O O O O O Si O Si Si Si Si Si Si O O O O O Si Si O O O Si O O Si O Si Si O O Si O Si O O O O Si O O O O O Si O O O O Hf O O O O Hf O O Hf O Hf Hf O O O O O Hf O Hf O Hf O Hf Hf Hf O Hf O Hf O Hf O Hf O O Hf O O Hf O Hf O O O O O O Hf Hf Hf Hf O O O O Hf O O O O O O O O O Hf O O Al Al O O O Al O O O O O O Y Al O Al Al O Y O", "tags": "11010110011110111000000011111010111100011100100100101001100110111001000112222112122212121111211211121212221122211211221112111221122222221111221211111111111111111111", "positions_angstrom": [[7.477, 8.944, 15.315], [8.332, 6.281, 12.974], [9.562, 9.841, 6.716], [0.146, 9.106, 12.397], [8.583, 8.67, 6.108], [8.764, 2.12, 13.146], [3.205, 2.62, 11.067], [3.155, 3.699, 8.271], [9.185, 4.072, 6.011], [3.731, 5.73, 11.848], [4.595, 9.846, 11.869], [2.219, 0.351, 10.082], [7.641, 7.836, 9.941], [2.905, 9.26, 8.004], [3.588, 8.388, 10.161], [5.824, 2.93, 10.53], [2.395, 9.32, 9.562], [1.441, 1.63, 7.707], [7.373, 2.01, 6.191], [2.531, 6.176, 7.721], [7.741, 3.559, 6.642], [5.068, 5.57, 8.001], [2.299, 7.861, 5.78], [6.284, 1.317, 8.462], [3.746, 0.323, 12.814], [1.173, 2.8, 9.919], [8.935, 8.696, 10.389], [4.595, 4.316, 12.558], [0.096, 1.173, 15.553], [8.574, 0.166, 7.733], [4.788, 9.542, 15.168], [7.752, 3.458, 8.298], [4.827, 8.411, 11.177], [7.015, 2.47, 9.446], [4.656, 2.832, 11.678], [9.239, 2.604, 11.637], [7.122, 0.737, 7.206], [2.515, 6.272, 6.104], [0.587, 4.054, 7.727], [2.223, 0.834, 12.531], [6.332, 2.919, 14.419], [3.561, 5.445, 10.227], [2.121, 0.061, 5.803], [1.067, 1.28, 6.138], [8.956, 5.827, 11.577], [4.037, 5.784, 5.627], [10.129, 0.573, 5.804], [1.028, 8.546, 9.917], [3.575, 5.255, 8.555], [0.416, 9.106, 7.228], [9.275, 4.217, 11.521], [7.108, 8.424, 6.807], [5.049, 0.413, 15.9], [5.492, 5.781, 6.44], [1.964, 9.177, 6.678], [6.312, 8.457, 10.609], [4.716, 7.028, 12.048], [1.657, 3.068, 8.443], [7.347, 8.009, 8.366], [1.803, 1.68, 10.997], [10.321, 6.661, 11.289], [6.373, 9.893, 6.648], [2.551, 5.965, 12.891], [0.183, 1.758, 11.714], [10.39, 8.282, 11.055], [0.985, 2.749, 5.429], [1.237, 5.369, 5.555], [8.245, 2.056, 10.452], [6.233, 7.219, 6.174], [6.572, 4.59, 6.114], [0.334, 4.105, 6.126], [7.894, 6.282, 10.386], [9.499, 4.031, 17.934], [2.434, 8.241, 21.751], [0.67, 3.308, 23.566], [4.182, 7.128, 22.037], [5.928, 5.721, 21.552], [0.692, 4.256, 19.771], [4.163, 1.61, 19.863], [7.687, 0.501, 23.503], [5.948, 0.468, 19.461], [4.178, 3.312, 23.564], [0.677, 0.499, 23.508], [4.176, 1.877, 22.039], [4.52, 3.054, 16.043], [0.682, 7.125, 22.044], [9.501, 5.471, 19.46], [7.674, 3.311, 23.562], [7.67, 4.344, 19.716], [4.451, 9.626, 19.309], [0.729, 6.797, 19.83], [4.058, 5.49, 15.569], [9.425, 4.46, 23.139], [0.669, 1.576, 19.9], [5.994, 5.531, 19.427], [2.421, 0.464, 21.554], [9.456, 0.116, 19.472], [5.865, 6.965, 17.77], [7.77, 2.98, 18.184], [2.424, 4.46, 23.139], [0.705, 8.064, 17.828], [5.926, 2.992, 21.744], [3.928, 2.86, 17.968], [4.175, 5.752, 23.505], [0.672, 1.874, 22.037], [4.189, 8.56, 23.566], [7.859, 8.079, 18.033], [2.248, 4.053, 17.823], [5.927, 4.462, 23.133], [7.682, 8.56, 23.564], [5.933, 8.244, 21.742], [3.997, 8.07, 18.112], [9.427, 1.492, 17.982], [9.425, 5.72, 21.558], [2.405, 5.441, 19.423], [6.349, 4.519, 17.559], [9.435, 9.713, 23.135], [9.436, 8.242, 21.75], [4.203, 6.867, 19.866], [4.274, 4.357, 19.341], [7.592, 9.613, 19.41], [0.687, 8.557, 23.571], [6.339, 5.503, 14.861], [2.4, 0.173, 19.417], [0.658, 2.848, 18.286], [7.678, 1.876, 22.033], [5.935, 9.71, 23.134], [9.466, 6.846, 17.974], [2.396, 9.298, 17.92], [5.93, 0.468, 21.552], [7.673, 5.753, 23.511], [7.682, 7.127, 22.038], [4.179, 0.501, 23.507], [2.424, 2.988, 21.754], [9.431, 0.467, 21.547], [2.419, 5.716, 21.556], [4.196, 8.289, 16.041], [9.502, 9.461, 17.588], [2.489, 6.749, 17.892], [7.628, 6.903, 19.82], [0.676, 5.749, 23.516], [2.434, 9.71, 23.139], [7.683, 1.674, 19.871], [9.424, 2.995, 21.746], [9.219, 0.527, 16.36], [8.059, 5.898, 14.62], [4.725, 1.652, 12.823], [0.626, 9.551, 19.612], [3.561, 9.847, 14.128], [5.921, 1.894, 15.892], [8.816, 4.416, 15.055], [5.921, 1.855, 17.92], [0.961, 7.745, 15.94], [6.942, 9.383, 16.814], [2.355, 1.552, 17.955], [6.139, 9.02, 14.382], [2.614, 6.987, 14.842], [5.631, 5.759, 16.425], [8.653, 9.984, 14.931], [5.065, 4.205, 14.541], [8.112, 2.933, 14.591], [7.802, 1.877, 16.112], [10.491, 0.39, 13.557], [7.993, 7.419, 15.648]]}, "structure_after_r2SCAN": {"cell_angstrom": [10.5, 10.5, 29.0], "elements": "Si O Si O O O O O O Si O O Si O O O Si O O O Si O O O Si O O O O O Si O Si Si Si Si Si Si O O O O O Si Si O O O Si O O Si O Si Si O O Si O Si O O O O Si O O O O O Si O O O O Hf O O O O Hf O O Hf O Hf Hf O O O O O Hf O Hf O Hf O Hf Hf Hf O Hf O Hf O Hf O Hf O O Hf O O Hf O Hf O O O O O O Hf Hf Hf Hf O O O O Hf O O O O O O O O O Hf O O Al Al O O O Al O O O O O O Y Al O Al Al O Y O", "tags": "11010110011110111000000011111010111100011100100100101001100110111001000112222112122212121111211211121212221122211211221112111221122222221111221211111111111111111111", "positions_angstrom": [[7.72, 8.931, 15.031], [8.573, 6.184, 12.703], [9.562, 9.841, 6.716], [0.322, 8.825, 12.38], [8.583, 8.67, 6.108], [8.964, 2.012, 12.977], [3.351, 2.554, 10.97], [3.155, 3.699, 8.271], [9.185, 4.072, 6.011], [3.782, 5.701, 11.809], [4.799, 9.871, 11.736], [2.371, 0.303, 10.022], [7.794, 7.709, 9.882], [2.905, 9.26, 8.004], [3.828, 8.375, 10.058], [5.963, 2.954, 10.52], [2.556, 9.264, 9.558], [1.441, 1.63, 7.707], [7.373, 2.01, 6.191], [2.531, 6.176, 7.721], [7.741, 3.559, 6.642], [5.068, 5.57, 8.001], [2.299, 7.861, 5.78], [6.284, 1.317, 8.462], [3.904, 0.308, 12.688], [1.271, 2.825, 9.949], [9.12, 8.527, 10.327], [4.701, 4.31, 12.468], [0.377, 1.145, 15.301], [8.574, 0.166, 7.733], [5.055, 9.51, 14.899], [7.752, 3.458, 8.298], [4.996, 8.37, 11.152], [7.074, 2.434, 9.41], [4.771, 2.818, 11.614], [9.386, 2.43, 11.447], [7.122, 0.737, 7.206], [2.515, 6.272, 6.104], [0.587, 4.054, 7.727], [2.367, 0.794, 12.442], [6.593, 2.964, 14.158], [3.606, 5.453, 10.209], [2.121, 0.061, 5.803], [1.067, 1.28, 6.138], [9.169, 5.652, 11.321], [4.037, 5.784, 5.627], [10.129, 0.573, 5.804], [1.239, 8.444, 9.927], [3.575, 5.255, 8.555], [0.416, 9.106, 7.228], [9.443, 4.04, 11.313], [7.108, 8.424, 6.807], [5.341, 0.401, 15.58], [5.492, 5.781, 6.44], [1.964, 9.177, 6.678], [6.522, 8.238, 10.73], [4.686, 7.053, 12.1], [1.657, 3.068, 8.443], [7.347, 8.009, 8.366], [1.936, 1.618, 10.908], [10.553, 6.448, 11.044], [6.373, 9.893, 6.648], [2.585, 5.829, 12.839], [0.282, 1.507, 11.5], [10.572, 8.086, 10.986], [0.985, 2.749, 5.429], [1.237, 5.369, 5.555], [8.32, 1.899, 10.331], [6.233, 7.219, 6.174], [6.572, 4.59, 6.114], [0.334, 4.105, 6.126], [8.096, 6.123, 10.154], [9.786, 4.083, 17.618], [2.741, 8.304, 21.417], [0.978, 3.371, 23.232], [4.49, 7.19, 21.703], [6.235, 5.784, 21.218], [0.988, 4.316, 19.434], [4.462, 1.676, 19.537], [7.994, 0.564, 23.168], [6.258, 0.513, 19.133], [4.486, 3.375, 23.23], [0.984, 0.562, 23.174], [4.483, 1.939, 21.705], [4.751, 3.03, 15.734], [0.99, 7.188, 21.71], [9.799, 5.515, 19.133], [7.982, 3.373, 23.228], [7.968, 4.399, 19.393], [4.765, 9.69, 18.994], [1.033, 6.86, 19.523], [4.338, 5.503, 15.384], [9.732, 4.523, 22.805], [0.97, 1.653, 19.566], [6.29, 5.57, 19.114], [2.728, 0.527, 21.22], [9.75, 0.186, 19.152], [6.172, 7.002, 17.501], [8.056, 3.035, 17.852], [2.732, 4.522, 22.805], [0.998, 8.15, 17.55], [6.234, 3.055, 21.41], [4.224, 2.927, 17.661], [4.482, 5.814, 23.171], [0.98, 1.937, 21.703], [4.496, 8.622, 23.232], [8.152, 8.118, 17.748], [2.545, 4.112, 17.51], [6.235, 4.524, 22.799], [7.989, 8.623, 23.23], [6.24, 8.307, 21.408], [4.293, 8.115, 17.829], [9.71, 1.553, 17.668], [9.733, 5.783, 21.224], [2.696, 5.495, 19.095], [6.607, 4.545, 17.251], [9.743, 9.775, 22.801], [9.743, 8.305, 21.416], [4.489, 6.924, 19.555], [4.564, 4.422, 19.044], [7.888, 9.676, 19.113], [0.994, 8.62, 23.237], [6.593, 5.528, 14.581], [2.715, 0.249, 19.082], [0.953, 2.902, 17.937], [7.985, 1.939, 21.699], [6.242, 9.772, 22.8], [9.77, 6.903, 17.674], [2.714, 9.353, 17.628], [6.237, 0.53, 21.218], [7.981, 5.816, 23.177], [7.99, 7.19, 21.704], [4.486, 0.564, 23.173], [2.731, 3.051, 21.42], [9.738, 0.53, 21.213], [2.726, 5.779, 21.222], [4.522, 8.255, 15.791], [9.758, 9.52, 17.3], [2.763, 6.807, 17.566], [7.93, 6.955, 19.515], [0.984, 5.812, 23.182], [2.741, 9.773, 22.805], [7.98, 1.74, 19.545], [9.732, 3.057, 21.411], [9.472, 0.552, 16.079], [8.315, 5.877, 14.354], [4.843, 1.654, 12.776], [0.929, 9.636, 19.283], [3.744, 9.777, 13.958], [6.172, 1.9, 15.585], [9.065, 4.406, 14.839], [6.206, 1.887, 17.595], [1.212, 7.899, 15.667], [7.177, 9.372, 16.529], [2.658, 1.61, 17.623], [6.39, 8.99, 14.088], [2.828, 6.96, 14.661], [5.918, 5.837, 16.138], [8.884, 9.984, 14.682], [5.297, 4.226, 14.332], [8.361, 2.938, 14.336], [8.061, 1.874, 15.832], [10.711, 0.227, 13.37], [8.258, 7.417, 15.371]]}, "run_times": ["melt and quench of 2 cells with the learned potential PET-MAD, 64 runs (164 atoms): 2,008 to 5,995 s each on 4 vCPUs (AMD EPYC, Intel Xeon).", "r²SCAN relaxation, 128 runs (164 atoms): 88 to 833 s each on 16 vCPUs (AMD EPYC, Intel Xeon).", "HSE06 single point, 4 runs (164 atoms): 411 to 614 s each on 16 vCPUs (AMD EPYC)."]}